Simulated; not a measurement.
{"formula": "CsNa(BF4)2", "space_group": "R-3", "property": "orbital make-up of the electronic states", "method": {"name": "r²SCAN, with Löwdin's projections of the states", "program": "our DFT code", "known_error": "In our tests on 61 crystals, our DFT code and VASP agreed within 0.05 eV on a centre and 1 point on a share nine times in ten, but another choice of orbitals often changes a share by 10 to 60% of itself, and typically moves a centre by 0.1 eV, or by 0.3 for an early metal's d and 0.7 for a metal's p."}, "notes": ["Our DFT code projects the states on free atoms' orbitals, made orthogonal by Löwdin's method, and our own script averages over energy, so counts and shares are approximate.", "A shell's centre is the mean energy of the middle 80% of its filled states, over all its element's atoms, and its marks are the means around their 10% and 90% points. Its count includes its share of the bonds, so a formally empty shell has one too.", "What a shell has below the lowest energy that is counted, as in the 2s bands of N, O and F, is left out, so its count can be short.", "Energies are from the valence-band top, and states are counted down to −12 eV, or −17 for Cs 5p. A shell may have gaps between its marks, so its centre is a mean and needn't be a level. Weight in a distant band can pull a mark far out, and the centre too.", "The shares of the highest filled and the lowest empty state are means over any states that are degenerate with them. Those within 0.3 eV can differ, since a flatter band nearby can outweigh that state.", "The empty d shell of Cs isn't projected on, so the other atoms' shares take in part of that weight.", "These states are calculated without spin–orbit coupling, which would split Cs 5p.", "The remaining notes are on the crystal's structure and ground state.", "The gap of a halide in r²SCAN is typically 25 to 35% too narrow, by our tests."], "caution": "Some of these results are doubtful; see the notes after them.", "structure": {"cell": {"a": 5.218, "c": 23.284}, "sites": [["Cs", "3a", 0, 0, 0], ["Na", "3b", 0, 0, 0.5], ["B", "6c", 0, 0, 0.2425], ["F", "6c", 0, 0, 0.3031], ["F", "18f", 0.0317, 0.2686, 0.2234]], "relaxed_in": "r²SCAN", "starting_structure": "a calculated one, made by putting other elements into a structure from the Materials Project or the Crystallography Open Database and relaxing it with the learned potential PET-OMat"}, "values": {"filled_shells": {"Cs 5p": {"electrons_per_atom": 6.0, "centre_eV": -3.42, "lower_mark_eV": -4.1, "upper_mark_eV": -2.1}, "B 2p": {"electrons_per_atom": 0.8, "centre_eV": -3.98, "lower_mark_eV": -4.2, "upper_mark_eV": -3.2}, "F 2p": {"electrons_per_atom": 5.6, "centre_eV": -1.68, "lower_mark_eV": -4.5, "upper_mark_eV": -0.1}}, "shares_within_0.3_eV_of_the_valence_band_top_percent": {"F 2p": 99, "the rest": 1}, "shares_within_0.3_eV_of_the_conduction_band_bottom_percent": {"F 2p": 1, "B 2p": 1, "the rest": 99}, "shares_of_the_highest_filled_state_percent": {"F 2p": 98, "the rest": 2}, "shares_of_the_lowest_empty_state_percent": {"the rest": 100}}, "ground_state": {"method": "r²SCAN", "program": "our DFT code", "energy_above_hull_meV_per_atom": 5, "magnetic_order": "none"}, "notes_on_the_results": {"notes": ["The highest energy at which Cs 5p holds most of the states is −3.14 eV, and the next band begins 1.35 eV above that.", "The rest of the states lies in shells that aren't named, such as most elements' outer s, or in no orbital, as between the atoms. At the conduction-band bottom it is so large that the named shells are a poor description. Most metals' empty p shells aren't projected on, so their neighbours' counts and shares take in part of that weight."]}, "run_times": {"this_property": ["Our DFT code, r²SCAN single point with density of states (12 atoms, 6×6×6 k-mesh, 13×13×13 k-mesh for the density of states): 13 s on 16 vCPUs (AMD EPYC)."]}}